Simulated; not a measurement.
{"formula": "CdInGaTe2Se2", "space_group": "C2", "property": "relaxed structure and formation energy", "method": {"name": "r²SCAN+rVV10", "program": "dft"}, "notes": ["A learned potential took the relaxation's first steps, and DFT finished it. No distortion of lower symmetry was looked for, except any that an order of spins or orbitals brings, so the crystal may be unstable against one.", "The values with spin–orbit coupling rest on a further run, with no atom moved. All the others leave it out.", "The hull is built from a list of measured and predicted phases of these elements, in the same method. Most of those were relaxed by a learned potential and then loosely by DFT, which in a few left the potential's cell as it was.", "Our list of phases has no other structure of this formula, so none was compared.", "The gap in r²SCAN+rVV10 is typically 20 to 30% too narrow, by our tests.", "With spin–orbit coupling a gap in r²SCAN+rVV10 is usually too narrow, so it needn't be nearer the real one than the gap without."], "values": {"formation_energy_eV_per_atom": -0.579, "energy_above_hull_meV_per_atom": 25, "cohesive_energy_eV_per_atom": 3.07, "band_gap_eV": 1.42, "gap_is_direct": true, "least_direct_gap_eV": 1.42, "density_g_per_cm3": 5.49, "volume_Å3_per_atom": 30.66, "magnetic_order": "none", "formation_energy_with_spin_orbit_eV_per_atom": -0.575, "band_gap_with_spin_orbit_eV": 1.26, "least_direct_gap_with_spin_orbit_eV": 1.26, "dimensions_of_bonding": 3, "is_polar": true, "nearest_neighbours_Å": {"Ga–Se": 2.43, "Ga–Te": 2.61, "In–Se": 2.61, "Cd–Se": 2.67}, "neighbours": {"Cd": "2 Se at 2.67 Å and 2 Te at 2.82 Å [CdSe₂Te₂ tetrahedron, angles 105 to 115°]", "In": "2 Se at 2.61 Å and 2 Te at 2.79 Å [InSe₂Te₂ tetrahedron, angles 105 to 115°]", "Ga": "2 Se at 2.43 Å and 2 Te at 2.61 Å [GaSe₂Te₂ tetrahedron, angles 103 to 124°]", "Te": "1 Ga at 2.61 Å, 1 In at 2.79 Å and 1 Cd at 2.82 Å", "Se": "1 Ga at 2.43 Å, 1 In at 2.61 Å and 1 Cd at 2.67 Å"}, "lowest_mixture_of_other_formulas": [{"formula": "CdGa2Se4", "space_group": "I-4", "share_of_atoms": 0.5, "formation_energy_eV_per_atom": -0.733, "structure_is_from": "the Materials Project"}, {"formula": "CdIn2Te4", "space_group": "I-4", "share_of_atoms": 0.5, "formation_energy_eV_per_atom": -0.474, "structure_is_from": "the Materials Project"}], "energy_above_that_mixture_meV_per_atom": 25}, "structure": {"cell": {"a": 8.503, "b": 11.364, "c": 6.105, "beta": 133.32}, "sites": [["Cd", "2a", 0, 0, 0], ["In", "2a", 0, 0.5025, 0], ["Ga", "2b", 0, 0.2641, 0.5], ["Te", "4c", 0.2312, 0.6512, 0.4984], ["Se", "4c", 0.2373, 0.3637, 0.9841]], "relaxed_in": "r²SCAN+rVV10", "before_relaxation": {"source": "a calculated one from the Open Quantum Materials Database", "space_group": "C2", "cell": {"a": 8.589, "b": 11.628, "c": 6.179, "beta": 133.57}, "sites": [["Cd", "2a", 0, 0, 0], ["In", "2a", 0, 0.5003, 0], ["Ga", "2b", 0, 0.263, 0.5], ["Te", "4c", 0.2291, 0.6503, 0.4969], ["Se", "4c", 0.2407, 0.3619, 0.9892]]}}, "notes_on_the_results": {"notes": ["Through its 2 Te and 2 Se, Cd shares corners with 4 In and 4 Ga. Through its 2 Te and 2 Se, In shares corners with 4 Cd and 4 Ga. Through its 2 Te and 2 Se, Ga shares corners with 4 Cd and 4 In.", "The formation energy is relative to hcp Cd, fcc In, α-Ga, trigonal Te and trigonal Se.", "No moments survive from a start with parallel spins.", "The band gap is direct, at Γ."], "on_the_method": {"known_error": "On compounds with a large volume per atom in our tests, it missed measured formation enthalpies by 0.06 eV per atom and volumes by 1.7% on average. Its competing phases and elements may have used any of our builds. Put on one zero, their energies agreed within 0.13 meV per atom in nine of ten, but about one magnetic run in fifty ended in another state."}}, "run_times": {"relaxation_and_ground_state": ["The learned potential PET-MAD, first guess at the structure, which DFT may not use (7 atoms): 9 s on 4 vCPUs (AMD EPYC).", "r²SCAN+rVV10 single point, 3 runs (7 atoms): from 16 s (36 k-points) to 37 s (192 k-points) on 4 vCPUs (Intel Xeon), summing to 84 s.", "r²SCAN+rVV10 relaxation (7 atoms, 48 k-points, 8 steps): 41 s on 4 vCPUs (Intel Xeon).", "r²SCAN+rVV10 single point with band energies (7 atoms, 48 k-points, bands at 109 k-points): 7 s on 16 vCPUs (AMD EPYC).", "r²SCAN+rVV10 single point with band energies (7 atoms, 48 k-points, bands at 5 k-points): 16 s on 4 vCPUs (Intel Xeon).", "r²SCAN+rVV10+SOC single point with band energies, 2 runs (7 atoms, 36 k-points): 11 s (with a search for the band edges over many further k-points) and 29 s (bands at 10 k-points) on 16 vCPUs (Intel Xeon).", "Together these used 23 vCPU-minutes."]}}